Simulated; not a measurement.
{"step": "Ti(CH3)Cl3* → TiCl3* + CH3*", "covered_by": "CH3CH(CH2)CH3*, 5 in the cell, or 3.6 a nm²", "abbreviations": {"CH3CH(CH2)CH3": "isobutyl, C4H9"}, "face": "Al₃Ti(110)", "about": "Part of a network of reactions for the thermal atomic layer deposition of Al3Ti on itself. The slab was cut from the crystal at rev-vdW-DF2's lattice (a = 3.833, c = 8.610 Å), and is 8.1 Å thick, with its lowest 57% of atoms held and Al outermost. In rev-vdW-DF2 it had the lowest surface energy of 23 endings of 9 low-index faces that aren't polar, each in its smallest cell, at chemical potentials midway between those of the film's equilibria with its two neighbouring solids. In rev-vdW-DF2's tests of this slab with Cl, CO and an adatom, a finer k-mesh than the energies' moved an energy of adsorption by up to 0.03 eV (1.9%), a wider cell (where the site was the same) by 0.007 eV (0.5%), and more held layers by 0.07 eV (4.5%), where the percentages are of those energies' mean size.", "method": "Plane-wave PAW DFT in our DFT code. rev-vdW-DF2 made the structures and vibrations, from starts that learned potentials proposed, and r²SCAN+rVV10, optB88-vdW and RPBE are single points on those structures. optB88-vdW is close kin to rev-vdW-DF2, so their agreement shows little. RPBE has no dispersion, so it binds large fragments too weakly, to the slab and to each other. A star marks what is adsorbed. Energies are electronic, with no zero-point energy unless they say so. PET-MAD ran with D3 dispersion. The slab is Al66Ti18, with its lowest 48 atoms held, in a cell of 1.40 nm² by 27.5 Å, with a dipole correction. Its k-mesh is 2×2 shifted for structures and 3×3 shifted for energies, which are extrapolated from a Gaussian smearing of 0.2 eV. Each energy had a search for lower electronic states. rev-vdW-DF2's also tested for a magnet, and the other methods have spin only where it found one. In a bond or a structure the slab's atoms are marked (s) and the layer's (l), and z is from the slab's highest atom under the layer alone. Atoms count as bonded within 1.22 times the sum of their covalent radii plus 0.1 Å, and hollows of different stacking aren't told apart. Wavenumbers are with the slab held still, so by the reduced mass the stretch of a bond to one of its atoms is too low, by up to about half where that atom is much the lighter. The layer is held still too, so the stretch of a heavy atom's bond to one of its light atoms can be several times too low. The layer's copies are spectators, and whatever the equation names is added to them. Every structure has that same count, which stay whole on the slab but are arranged anew, and its energy is taken against the layer alone, as its own search arranged it, which needn't be the lowest way. What is added can squeeze the spectators into the rest of a small cell, which can cost more than on a wide face at this coverage. Only a metal atom that is added, bare or in a complex, may bond to spectators, and not if one of its ligands is their like. Any other bond to one counts as another species, and so as another step. Whether such a layer would form, or last at a process's temperature, isn't tested here. Each reactant and product is at its lowest found, in a cell of its own with the whole layer. But Ti(CH3)Cl3* was sought by landing the free molecule, so a lower form may lie behind a barrier. A path may pass through such a form, and the values still count from the given one.", "the_layer_alone_in_rev-vdW-DF2": {"copies_by_their_bonds": {"C to 1 Al": 5}}, "search": "The learned potential PET-MAD began 18 scans and 40 guesses with the bonds half made, tried tops in 80 further arrangements of the spectators, and refined the lowest. A further search put DFT's top on the clean face among the spectators. DFT tried only the lowest few paths, and a lower one may exist. Moves between sites, of the spectators too, are taken to be faster than the step.", "known_errors": ["Against 15 barriers of small molecules on Ru, Rh, Ir and NiAl, derived from measurements (three are those of functionals that match molecular beams, one of them RPBE), the mean absolute error was 0.41 eV (46% of the mean size) in rev-vdW-DF2, 0.50 (55%) in r²SCAN+rVV10, 0.35 (39%) in optB88-vdW and 0.16 (18%) in RPBE. On average rev-vdW-DF2 put the 7 from the gas 0.56 eV (77%) too low, the 5 splittings on the surface 0.29 eV (31%) too low and the 3 recombinations 0.28 eV (22%) too high. In rev-vdW-DF2, 29 differences between them of over 0.2 eV (0.87 on average) were 58% off, and 86% had the right sign. So rev-vdW-DF2 missed our pass mark (0.2 eV and 25%, with differences under 50% off and 85% right in sign). RPBE met it. Trends between faces are barely tested. No measured case had a halogen, a precursor or a large ligand, or was on Mo or a silicide.", "In all 26 whole reactions that were checked against tabulated enthalpies (of metal halides, carbonyls and RuO₄), all four methods put the way from the gaseous precursor to the film too far uphill, by a mean 1.6 to 1.9 eV a molecule (47% to 57% of the mean size). Their spread doesn't show this error, and how it's shared among the steps is unknown.", "That check is of clean faces. Among spectators only two values were checked, water's binding among O on Ru and CO's barrier to burning among O on Rh (with 0.44 of a layer, against the measured 0.5), and the mean absolute error was 0.18 eV (20% of the mean size) in rev-vdW-DF2, 0.33 (37%) in r²SCAN+rVV10, 0.18 (21%) in optB88-vdW and 0.27 (30%) in RPBE. These are too few for a pass.", "A lower arrangement may exist. A fragment that is no step's reactant has seldom had such a start.", "Of 161 random states and tops on covered faces, a search twice as long from another seed found one lower by over 0.1 eV for 29 (18%), by 1.12 eV at most, and only a higher one for 25. It found one for 1 of the 2 that had none.", "In 14 random cases with no spin in the narrower cells, VASP's r²SCAN+rVV10 gave the saddles' heights over their two ends within 0.008 eV of this program's on average (1.0% of their mean size), and 0.04 eV at worst."], "outcome": "The top is a saddle that was converged on DFT's forces, with a negative curvature along its mode. DFT relaxations from its two sides gave the structures before and after it. Those could stop at 0.05 eV/Å, so either may be a shelf and no true minimum. It's the highest point of a path of several stages, not all of which DFT followed. The reactants are still whole on both sides of this saddle, so it only changes how they're bound. A further search went on from there towards the products, and its top lies 0.65 eV lower in rev-vdW-DF2.", "top_above_the_reactants_eV": {"covered": {"rev-vdW-DF2": 1.13, "r²SCAN+rVV10": 1.05, "optB88-vdW": 1.17, "RPBE": 2.47, "range": "1.42 eV, 98% of their mean size (0.12 eV without RPBE)"}, "clean": {"rev-vdW-DF2": 0.63, "r²SCAN+rVV10": 0.59, "optB88-vdW": 0.64, "RPBE": 0.53}}, "top_above_the_free_molecule_eV": {"covered": {"rev-vdW-DF2": 0.58, "r²SCAN+rVV10": 0.5, "optB88-vdW": 0.4, "RPBE": 2.78, "range": "2.38 eV, 223% of their mean size (0.18 eV without RPBE)", "signs": "agree"}, "clean": {"rev-vdW-DF2": -1.61, "r²SCAN+rVV10": -1.74, "optB88-vdW": -1.61, "RPBE": -0.39}}, "rates": {"about": "By transition-state theory, at kT/h over the highest in free energy of the top and the two sides, with no tunnelling, diffusion or count of equivalent paths. Where two fragments meet, a constant is per site, and is to be multiplied by both coverages. The adsorbate's atoms vibrate harmonically on a rigid slab, with imaginary modes and those under 50 cm⁻¹ raised to that, which understates the entropy of what is loosely bound. They leave out the layer's own vibrations and the entropy of its arrangements. The products apart have no energy here, so no rise to them is counted.", "°C": [200, 300, 400], "forward": {"rev-vdW-DF2_zero_point_change_to_the_top_eV": 0.0, "rev-vdW-DF2_prefactor_over_the_top_at_300_°C_per_s": "1.4e+11", "log10_rate_constant_per_s": {"rev-vdW-DF2": [-0.9, 1.2, 2.6], "r²SCAN+rVV10": [-0.1, 1.9, 3.2], "optB88-vdW": [-1.3, 0.8, 2.4], "RPBE": [-15.2, -10.6, -7.4], "range": [15.1, 12.5, 10.6], "range_without_RPBE": [1.2, 1.1, 0.8]}}, "from_the_gas": {"about": "Of an ideal gas that is trapped at every collision, and then either leaves or takes this step, on 15 sites a nm². It assumes a free way to where the path begins, which may be a ready hole in the layer, so the real chance may be orders of magnitude lower.", "collisions_per_site_and_s_at_10_Pa": [6200.0, 5600.0, 5200.0], "log10_chance_per_collision_if_the_way_in_is_free": {"rev-vdW-DF2": [-11.9, -10.7, -9.7], "r²SCAN+rVV10": [-11.1, -10.0, -9.2], "optB88-vdW": [-10.0, -9.1, -8.4], "RPBE": [-35.4, -30.0, -26.2], "range": [25.4, 20.9, 17.8], "range_without_RPBE": [1.9, 1.6, 1.3]}}}, "in_rev-vdW-DF2": {"apart": {"Ti(CH3)Cl3*": "it lies clear of the slab"}, "along_the_path": {"before": {"eV_against_the_top_on_the_structures_mesh": -0.72, "parting_Ti1–C2_Å": 2.04, "bonded": "it lies clear of the slab"}, "top": {"eV_against_the_top_on_the_structures_mesh": 0.0, "parting_Ti1–C2_Å": 2.05, "bonded": "Ti to 2 Al; Cl to 1 Al"}, "after": {"eV_against_the_top_on_the_structures_mesh": -0.57, "parting_Ti1–C2_Å": 2.52, "bonded": "Ti to 4 Al and 1 Ti; C to 1 Al; Cl to 1 Al; Cl to 2 Al"}}, "at_the_top": {"bonds_to_the_slab_Å": {"Ti1–Al(s)": [3.28, 3.29], "Cl6–Al(s)": [2.45]}, "own_bonds_Å": {"Ti1–C2": 2.05, "C2–H3": 1.1, "C2–H4": 1.1, "C2–H5": 1.11, "Ti1–Cl6": 2.27, "Ti1–Cl7": 2.2, "Ti1–Cl8": 2.23}, "bader_charge_e": "not given, as its basins were doubtful", "work_function_eV": {"the_layer_alone": 4.36, "with_it": 4.6}, "wavenumbers_cm-1": "40i 30 45 88 92 101 106 133 147 182 183 212 339 386 429 505 509 599 1126 1321 1354 2867 2945 2991", "to_the_nearest_spectators_Å": ["H5–H(l) 1.89", "Cl7–H(l) 2.51", "Cl6–H(l) 2.86"], "structure_Å": "Ti1 0.00 0.00 2.62; C2 -1.17 1.67 2.35; H3 -1.68 1.72 3.33; H4 -1.85 2.06 1.58; H5 -0.28 2.33 2.38; Cl6 2.15 0.33 1.96; Cl7 -0.72 -2.06 2.37; Cl8 0.35 0.23 4.81; Al(s) 1.32 0.58 -0.33; Al(s) -1.38 0.62 -0.31; H(l) -0.59 4.18 2.24; H(l) -3.15 -2.59 2.06; H(l) 2.68 2.82 3.27"}}, "notes": ["Ti(CH3)Cl3* is bound differently on the clean face (Ti to 4 Al and 1 Ti; C to 1 Al; Cl to 1 Al (×3)), so the two faces' values are of unlike states.", "In RPBE the reactant lies above the free molecule at this structure, so barriers and rates from that state mean little there."], "doubts": ["Some of these results are doubtful; see the notes after them."], "notes_on_the_results": {"doubts": ["The clean face's top had the program's warning on its electronic state: unconfirmed state."]}, "run_times": ["a search for a fragment's layers with the learned potential PET-MAD (214 atoms): 10,254 s on 16 vCPUs (AMD EPYC).", "anneals by molecular dynamics, and relaxations with a learned potential, and not DFT (149 atoms): 94 s on one shared H100.", "relaxations with a learned potential, and not DFT (149 atoms): 2 s on one shared H100.", "rev-vdW-DF2 relaxation of a slab in our DFT code, 5 runs (149 atoms): 114 to 383 s each on 16 vCPUs (AMD EPYC, Intel Xeon).", "rev-vdW-DF2 single point on a slab in our DFT code, with a search for lower electronic states, 3 runs (149 to 157 atoms): 36 to 404 s each on 16 vCPUs (AMD EPYC, Intel Xeon).", "a search for a fragment's poses with the learned potential PET-MAD (92 atoms): 869 s on 16 vCPUs (Intel Xeon).", "a search for a step's saddles with the learned potential PET-MAD, 4 runs (92 to 157 atoms): 1,649 to 5,491 s each on 16 vCPUs (AMD EPYC, Intel Xeon).", "a search for a fragment's poses among spectators with the learned potential PET-MAD (157 atoms): 812 s on 16 vCPUs (Intel Xeon).", "rev-vdW-DF2 search for a saddle and its ends in our DFT code, with the learned potential PET-MAD choosing the steps, 4 runs (157 atoms): 760 to 3,151 s each on 16 vCPUs (AMD EPYC, Intel Xeon).", "r²SCAN+rVV10 single point on a slab in our DFT code, with a search for lower electronic states, 2 runs (149 to 157 atoms): 142 to 226 s each on 16 vCPUs (AMD EPYC, Intel Xeon).", "optB88-vdW single point on a slab in our DFT code, with a search for lower electronic states, 2 runs (149 to 157 atoms): 52 to 78 s each on 16 vCPUs (AMD EPYC, Intel Xeon).", "RPBE single point on a slab in our DFT code, with a search for lower electronic states, 2 runs (149 to 157 atoms): 54 to 62 s each on 16 vCPUs (Intel Xeon).", "rev-vdW-DF2 force constants of an adsorbate by finite differences in our DFT code, 2 runs (157 atoms): 514 to 1,578 s each on 16 vCPUs (Intel Xeon)."]}